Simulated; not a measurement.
{"formula": "YAlCO", "space_group": "P6_3mc", "property": "lattice thermal conductivity", "of": {"temperature_K": 600}, "method": {"name": "the phonons' Boltzmann equation with three-phonon, four-phonon and isotope scattering, and wave-like tunnelling between branches, on forces from r²SCAN", "program": "The DFT code, phono3py 4.13 and FourPhonon 1.3, with our own scripts for the force constants", "known_error": "In our test of r²SCAN near 300 K on 44 crystals that are bonded in three dimensions, it lay typically 13% above single crystals' measured values and 50% above polycrystals', and one in ten was off by a factor of 2."}, "notes": ["The crystal is taken as perfectly ordered, and any mixing of its elements on one kind of site, as in a solid solution, would usually lower the conductivity, and greatly if their masses differ widely.", "The conductivity is a mean over directions, for the perfect lattice as it is at 0 K, whether or not that survives to this temperature.", "The force constants were fitted to the forces in 108 randomly displaced supercells, with Born charges found by perturbation theory with r²SCAN.", "The strongest bonds set the cubic forces' share, which says little of a loosely held atom.", "The carriers' medians are weighted by the heat that each mode carries, and that of the free path needn't be the product of the other two. These medians follow whichever modes still carry the heat, so more scattering can raise them.", "Branches are counted from the lowest at each wavevector.", "The phonons' mesh has 1,445 wavevectors, and a listed mode's share of the heat is that of all its equivalent wavevectors together. The modes nearest Γ also stand for the longer waves that the mesh misses, so their shares, and those of the lowest frequencies, depend on the mesh.", "Tunnelling between branches is in the conductivity, and is left out of the shares of the heat and of the medians.", "Wavevectors q are in the reciprocal axes of the conventional cell.", "The remaining notes are on the crystal's structure and ground state.", "The gap in r²SCAN is typically 20 to 30% too narrow, by our tests."], "structure": {"cell": {"a": 3.44, "c": 10.445}, "sites": [["Y", "2b", "1/3", "2/3", 0], ["Al", "2a", 0, 0, 0.2208], ["C", "2b", "1/3", "2/3", 0.65], ["O", "2a", 0, 0, 0.3929]], "relaxed_in": "r²SCAN", "starting_structure": "a calculated one, made by putting other elements into a structure from the Materials Project or the Crystallography Open Database and relaxing it with the learned potential PET-OMat"}, "values": {"conductivity_W_per_m_K": 8.9, "conductivity_by_axis_W_per_m_K": {"a": 9.0, "b": 9.0, "c": 8.6}, "isotopically_pure_conductivity_W_per_m_K": 8.9, "conductivity_in_100_nm_grains_W_per_m_K": 5.9, "conductivity_by_axis_within_one_100_nm_grain_W_per_m_K": {"a": 6.3, "b": 6.3, "c": 5.0}, "frequency_below_which_heat_is_carried_in_100_nm_grains_cm-1": {"50%": 130, "90%": 313}, "percent_of_heat_by_the_lowest_three_branches_in_100_nm_grains": 50, "lattice_thermal_diffusivity_mm2_per_s": 3.1, "isochoric_heat_capacity_MJ_per_m3_K": 2.86, "heat_carriers": {"median_free_path_nm": 30, "median_speed_km_per_s": 4.4, "median_lifetime_ps": 5.9, "percent_of_heat_capacity_that_carries_half_the_heat": 0.81}, "frequency_below_which_heat_is_carried_cm-1": {"50%": 97, "90%": 256}, "percent_of_heat_by_frequency_cm-1": {"0 to 50": 15, "50 to 100": 36, "100 to 150": 21, "150 to 200": 14, "200 to 250": 4, "250 to 300": 3, "300 to 350": 2, "over 350": 5}, "percent_of_heat_by_branch": {"1": 19, "2": 16, "3": 28, "4": 9, "5": 11, "6": 5, "7 to 24": 11}, "modes_that_carry_the_most_heat": [{"branch": 3, "at": "q = (1/17, 0, 0)", "equivalent_wavevectors": 6, "frequency_cm-1": 53, "speed_km_per_s": 8.0, "lifetime_ps": 33, "percent_of_heat": 7.0}, {"branch": 3, "at": "q = (1/17, 0, 1/5)", "equivalent_wavevectors": 12, "frequency_cm-1": 75, "speed_km_per_s": 7.9, "lifetime_ps": 15, "percent_of_heat": 5.5}, {"branch": 3, "at": "q = (0, 0, 1/5)", "equivalent_wavevectors": 2, "frequency_cm-1": 53, "speed_km_per_s": 8.2, "lifetime_ps": 65, "percent_of_heat": 5.3}, {"branch": 1, "at": "q = (1/17, 0, 1/5)", "equivalent_wavevectors": 12, "frequency_cm-1": 41, "speed_km_per_s": 4.5, "lifetime_ps": 39, "percent_of_heat": 4.5}, {"branch": 2, "at": "q = (1/17, 0, 0)", "equivalent_wavevectors": 6, "frequency_cm-1": 32, "speed_km_per_s": 4.8, "lifetime_ps": 39, "percent_of_heat": 3.1}, {"branch": 1, "at": "q = (1/17, 0, 0)", "equivalent_wavevectors": 6, "frequency_cm-1": 32, "speed_km_per_s": 4.7, "lifetime_ps": 38, "percent_of_heat": 2.8}, {"branch": 2, "at": "q = (1/17, 0, 1/5)", "equivalent_wavevectors": 12, "frequency_cm-1": 45, "speed_km_per_s": 4.7, "lifetime_ps": 22, "percent_of_heat": 2.7}, {"branch": 5, "at": "q = (2/17, 1/17, 1/5)", "equivalent_wavevectors": 24, "frequency_cm-1": 144, "speed_km_per_s": 6.5, "lifetime_ps": 4.2, "percent_of_heat": 1.5}], "heat_capacity_weighted_anharmonic_linewidth_percent_of_frequency": 3.0, "cubic_forces_at_classical_thermal_displacements_percent_of_harmonic": 20, "four_phonon_percent_of_heat_carrying_phonons_scattering": 6, "tunnelling_percent_of_conductivity": 3}, "ground_state": {"method": "r²SCAN", "program": "dft", "energy_above_hull_meV_per_atom": 23, "magnetic_order": "none"}, "notes_on_the_results": {"notes": ["The conductivity would be 6% higher without four-phonon scattering, and unchanged in the relaxation-time approximation.", "Our own correction for the longest sound waves, which phono3py's mesh samples poorly, gives 13% of the conductivity.", "The grains' walls are taken to scatter every phonon. The conductivity in grains includes 0.27 W/(m K) of tunnelling, which was calculated again with the walls' scattering added to the modes' widths. The values by axis within one grain include tunnelling.", "Tunnelling isn't calculated again for the mean values without four-phonon scattering and with one isotope of each element, but is held at 0.27 W/(m K).", "By the fitted force constants, the lowest optical mode at Γ is 106 cm⁻¹, moving the atoms mostly perpendicular to c, with 87% of its kinetic energy on Y; and the lowest mode of the waves that double the cell, at A, is 74 cm⁻¹, moving the atoms mostly perpendicular to c, with 72% of its kinetic energy on Y and 14% on Al. A mode can be low because its atoms are heavy, so these shares needn't show which atom is held most loosely.", "A separate calculation of its harmonic spectrum, by frozen waves, found no imaginary mode at its own wavevectors."]}, "run_times": {"this_property": ["Drawing of randomly displaced supercells: 1 s on 4 vCPUs (AMD EPYC).", "r²SCAN single point, 88 runs: from 10 s (24 atoms, 18 k-points) to 22 s (40 atoms, 12 k-points) on 4 vCPUs (AMD EPYC), summing to 23 min.", "r²SCAN single point, 24 runs: from 6 s (24 atoms, 48 k-points) to 14 s (40 atoms, 36 k-points) on 16 vCPUs (AMD EPYC), summing to 3.8 min.", "r²SCAN DFPT permittivity and Born charges with their ground state (8 atoms, 192 k-points, further k-points of its own for the field's response): 26 s on 4 vCPUs (AMD EPYC).", "phono3py and FourPhonon, phonon Boltzmann transport with three-phonon scattering and randomly sampled four-phonon processes, after a fit of force constants to given forces (8 atoms, 1,445 three-phonon q-points): 3.9 min on 16 vCPUs (AMD EPYC).", "Together these used 3.6 vCPU-hours."]}}